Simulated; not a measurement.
{"formula": "Ba3LuRu2O9", "space_group": "P6_3/mmc", "property": "shifts of the vibrations at Γ with pressure", "method": {"name": "harmonic modes at Γ, from force constants by displacements in r²SCAN, in cells with 2% less and more volume, with the shape and atoms relaxed, in the same magnetic order", "program": "The DFT code, with our own scripts for the modes and their slopes", "known_error": "We haven't tested a magnet's slopes against measurement, but in 14 insulators without moments, half of 62 measured slopes, all under 10 cm⁻¹ per GPa, were met within 0.4."}, "notes": ["A Grüneisen parameter is −d ln ν/d ln V, and a slope is that times the frequency over the bulk modulus, both at zero pressure and 0 K.", "In our tests, two codes' Grüneisen parameters differed by up to 0.15 for lines above 170 cm⁻¹, and mostly by up to 0.4 for those from 90 to 150, and none under 90 was compared. For a line near 90 cm⁻¹ that pressure softens fast, they were −5.9 and −4.4.", "Polar modes are taken at their transverse frequencies.", "The remaining notes are on the crystal's structure and ground state.", "r²SCAN can choose the wrong magnetic order, or give one to a crystal that really has none."], "caution": "Some of these results are doubtful; see the notes after them.", "structure": {"cell": {"a": 5.881, "c": 14.334}, "sites": [["Ba", "2b", 0, 0, 0.25], ["Ba", "4f", "1/3", "2/3", 0.0959], ["Lu", "2a", 0, 0, 0], ["Ru", "4f", "1/3", "2/3", 0.6608], ["O", "6h", 0.5111, 0.0222, 0.25], ["O", "12k", 0.1742, 0.3484, 0.587]], "relaxed_in": "r²SCAN", "starting_structure": "a calculated one from the Materials Project"}, "values": {"highest_mode_slope_cm-1_per_GPa": 8.0, "highest_mode_gruneisen_parameter": 1.37, "least_gruneisen_parameter_of_modes_from_50_cm-1": 0.47, "modes": [{"frequency_cm-1": 55, "symmetry": "E2u", "allowed_in": "neither Raman nor infrared", "gruneisen_parameter": 2.1, "slope_cm-1_per_GPa": 0.9, "kinetic_energy_and_motion": "Ba 39%, Lu 29%, O 19%"}, {"frequency_cm-1": 66, "symmetry": "E2g", "allowed_in": "Raman", "gruneisen_parameter": 2.2, "slope_cm-1_per_GPa": 1.1, "kinetic_energy_and_motion": "Ba 81%"}, {"frequency_cm-1": 72, "symmetry": "B1g", "allowed_in": "neither Raman nor infrared", "gruneisen_parameter": 3.7, "slope_cm-1_per_GPa": 2.0, "kinetic_energy_and_motion": "Ba 99%"}, {"frequency_cm-1": 73, "symmetry": "A2g", "allowed_in": "neither Raman nor infrared", "gruneisen_parameter": 2.4, "slope_cm-1_per_GPa": 1.3, "kinetic_energy_and_motion": "O 100%; turns Ru₂O₉ groups"}, {"frequency_cm-1": 77, "symmetry": "A2u", "allowed_in": "infrared", "gruneisen_parameter": 4.1, "slope_cm-1_per_GPa": 2.3, "kinetic_energy_and_motion": "Ba 76%"}, {"frequency_cm-1": 82, "symmetry": "E1g", "allowed_in": "Raman", "gruneisen_parameter": 1.6, "slope_cm-1_per_GPa": 1.0, "kinetic_energy_and_motion": "O 45%, Ba 41%; turns Ru₂O₉ groups"}, {"frequency_cm-1": 86, "symmetry": "A1g", "allowed_in": "Raman", "gruneisen_parameter": 3.2, "slope_cm-1_per_GPa": 2.1, "kinetic_energy_and_motion": "Ba 99%"}, {"frequency_cm-1": 89, "symmetry": "B2u", "allowed_in": "neither Raman nor infrared", "gruneisen_parameter": 2.6, "slope_cm-1_per_GPa": 1.8, "kinetic_energy_and_motion": "Ba 98%"}, {"frequency_cm-1": 94, "symmetry": "E1u", "allowed_in": "infrared", "gruneisen_parameter": 2.8, "slope_cm-1_per_GPa": 1.9, "kinetic_energy_and_motion": "Ba 88%"}, {"frequency_cm-1": 106, "symmetry": "E2g", "allowed_in": "Raman", "gruneisen_parameter": 2.6, "slope_cm-1_per_GPa": 2.0, "kinetic_energy_and_motion": "Ba 99%"}, {"frequency_cm-1": 109, "symmetry": "E1g", "allowed_in": "Raman", "gruneisen_parameter": 2.7, "slope_cm-1_per_GPa": 2.2, "kinetic_energy_and_motion": "Ba 59%, O 35%"}, {"frequency_cm-1": 110, "symmetry": "B1g", "allowed_in": "neither Raman nor infrared", "gruneisen_parameter": 2.0, "slope_cm-1_per_GPa": 1.6, "kinetic_energy_and_motion": "Ba 100%"}, {"frequency_cm-1": 110, "symmetry": "E2u", "allowed_in": "neither Raman nor infrared", "gruneisen_parameter": 3.3, "slope_cm-1_per_GPa": 2.7, "kinetic_energy_and_motion": "Ba 60%, O 20%"}, {"frequency_cm-1": 111, "symmetry": "A2u", "allowed_in": "infrared", "gruneisen_parameter": 2.6, "slope_cm-1_per_GPa": 2.2, "kinetic_energy_and_motion": "Ba 71%, Ru 19%"}, {"frequency_cm-1": 114, "symmetry": "E1u", "allowed_in": "infrared", "gruneisen_parameter": 3.3, "slope_cm-1_per_GPa": 2.8, "kinetic_energy_and_motion": "Ba 64%"}, {"frequency_cm-1": 130, "symmetry": "B1u", "allowed_in": "neither Raman nor infrared", "gruneisen_parameter": 1.5, "slope_cm-1_per_GPa": 1.5, "kinetic_energy_and_motion": "O 100%; turns Ru₂O₉ groups"}, {"frequency_cm-1": 134, "symmetry": "E2g", "allowed_in": "Raman", "gruneisen_parameter": 2.1, "slope_cm-1_per_GPa": 2.1, "kinetic_energy_and_motion": "O 57%, Ru 25%, Ba 18%; shifts Ru₂O₉ groups"}, {"frequency_cm-1": 141, "symmetry": "B2u", "allowed_in": "neither Raman nor infrared", "gruneisen_parameter": 1.4, "slope_cm-1_per_GPa": 1.5, "kinetic_energy_and_motion": "Lu 86%"}, {"frequency_cm-1": 150, "symmetry": "B2g", "allowed_in": "neither Raman nor infrared", "gruneisen_parameter": 0.6, "slope_cm-1_per_GPa": 0.7, "kinetic_energy_and_motion": "O 100%; bends Ru₂O₉ groups"}, {"frequency_cm-1": 152, "symmetry": "B1g", "allowed_in": "neither Raman nor infrared", "gruneisen_parameter": 1.6, "slope_cm-1_per_GPa": 1.9, "kinetic_energy_and_motion": "Ru 75%, O 25%; shifts Ru₂O₉ groups"}, {"frequency_cm-1": 174, "symmetry": "E2g", "allowed_in": "Raman", "gruneisen_parameter": 1.15, "slope_cm-1_per_GPa": 1.5, "kinetic_energy_and_motion": "O 75%, Ru 23%; bends Ru₂O₉ groups"}, {"frequency_cm-1": 174, "symmetry": "E1u", "allowed_in": "infrared", "gruneisen_parameter": 2.21, "slope_cm-1_per_GPa": 2.9, "kinetic_energy_and_motion": "Lu 50%, O 31%, Ru 17%"}, {"frequency_cm-1": 178, "symmetry": "E2u", "allowed_in": "neither Raman nor infrared", "gruneisen_parameter": 1.54, "slope_cm-1_per_GPa": 2.0, "kinetic_energy_and_motion": "Lu 58%, O 35%"}, {"frequency_cm-1": 180, "symmetry": "A2u", "allowed_in": "infrared", "gruneisen_parameter": 1.85, "slope_cm-1_per_GPa": 2.5, "kinetic_energy_and_motion": "Lu 68%"}, {"frequency_cm-1": 201, "symmetry": "A1u", "allowed_in": "neither Raman nor infrared", "gruneisen_parameter": 0.72, "slope_cm-1_per_GPa": 1.1, "kinetic_energy_and_motion": "O 100%; bends Ru₂O₉ groups"}, {"frequency_cm-1": 206, "symmetry": "E1u", "allowed_in": "infrared", "gruneisen_parameter": 0.5, "slope_cm-1_per_GPa": 0.8, "kinetic_energy_and_motion": "O 88%; bends Ru₂O₉ groups"}, {"frequency_cm-1": 241, "symmetry": "A2g", "allowed_in": "neither Raman nor infrared", "gruneisen_parameter": 0.97, "slope_cm-1_per_GPa": 1.7, "kinetic_energy_and_motion": "O 100%; bends Ru₂O₉ groups"}, {"frequency_cm-1": 254, "symmetry": "B1u", "allowed_in": "neither Raman nor infrared", "gruneisen_parameter": 0.9, "slope_cm-1_per_GPa": 1.7, "kinetic_energy_and_motion": "O 100%; bends Ru₂O₉ groups"}, {"frequency_cm-1": 258, "symmetry": "E1g", "allowed_in": "Raman", "gruneisen_parameter": 0.71, "slope_cm-1_per_GPa": 1.4, "kinetic_energy_and_motion": "Ru 67%, O 33%; bends Ru₂O₉ groups"}, {"frequency_cm-1": 258, "symmetry": "E2u", "allowed_in": "neither Raman nor infrared", "gruneisen_parameter": 0.87, "slope_cm-1_per_GPa": 1.7, "kinetic_energy_and_motion": "O 85%; bends Ru₂O₉ groups"}, {"frequency_cm-1": 283, "symmetry": "E1u", "allowed_in": "infrared", "gruneisen_parameter": 0.69, "slope_cm-1_per_GPa": 1.5, "kinetic_energy_and_motion": "O 87%; bends Ru₂O₉ groups"}, {"frequency_cm-1": 286, "symmetry": "E2u", "allowed_in": "neither Raman nor infrared", "gruneisen_parameter": 0.88, "slope_cm-1_per_GPa": 1.9, "kinetic_energy_and_motion": "Ru 53%, O 46%; bends Ru₂O₉ groups"}, {"frequency_cm-1": 290, "symmetry": "A1g", "allowed_in": "Raman", "gruneisen_parameter": 1.14, "slope_cm-1_per_GPa": 2.5, "kinetic_energy_and_motion": "Ru 57%, O 43%; bends Ru₂O₉ groups"}, {"frequency_cm-1": 296, "symmetry": "B2u", "allowed_in": "neither Raman nor infrared", "gruneisen_parameter": 0.91, "slope_cm-1_per_GPa": 2.0, "kinetic_energy_and_motion": "Ru 51%, O 37%; bends Ru₂O₉ groups"}, {"frequency_cm-1": 324, "symmetry": "A2u", "allowed_in": "infrared", "gruneisen_parameter": 0.54, "slope_cm-1_per_GPa": 1.3, "kinetic_energy_and_motion": "O 71%, Ru 29%; bends Ru₂O₉ groups"}, {"frequency_cm-1": 325, "symmetry": "E2g", "allowed_in": "Raman", "gruneisen_parameter": 0.59, "slope_cm-1_per_GPa": 1.4, "kinetic_energy_and_motion": "O 87%; bends Ru₂O₉ groups"}, {"frequency_cm-1": 332, "symmetry": "E1g", "allowed_in": "Raman", "gruneisen_parameter": 0.67, "slope_cm-1_per_GPa": 1.6, "kinetic_energy_and_motion": "O 92%; bends Ru₂O₉ groups"}, {"frequency_cm-1": 352, "symmetry": "E1u", "allowed_in": "infrared", "gruneisen_parameter": 0.47, "slope_cm-1_per_GPa": 1.2, "kinetic_energy_and_motion": "O 86%; bends Ru₂O₉ groups"}, {"frequency_cm-1": 353, "symmetry": "E2g", "allowed_in": "Raman", "gruneisen_parameter": 0.47, "slope_cm-1_per_GPa": 1.2, "kinetic_energy_and_motion": "O 92%; bends Ru₂O₉ groups"}, {"frequency_cm-1": 360, "symmetry": "B1g", "allowed_in": "neither Raman nor infrared", "gruneisen_parameter": 0.52, "slope_cm-1_per_GPa": 1.4, "kinetic_energy_and_motion": "O 93%; bends Ru₂O₉ groups"}, {"frequency_cm-1": 393, "symmetry": "B2u", "allowed_in": "neither Raman nor infrared", "gruneisen_parameter": 0.63, "slope_cm-1_per_GPa": 1.9, "kinetic_energy_and_motion": "O 70%, Ru 30%; bends Ru₂O₉ groups"}, {"frequency_cm-1": 401, "symmetry": "A1g", "allowed_in": "Raman", "gruneisen_parameter": 0.62, "slope_cm-1_per_GPa": 1.9, "kinetic_energy_and_motion": "O 66%, Ru 33%; bends Ru₂O₉ groups"}, {"frequency_cm-1": 401, "symmetry": "E2u", "allowed_in": "neither Raman nor infrared", "gruneisen_parameter": 1.04, "slope_cm-1_per_GPa": 3.1, "kinetic_energy_and_motion": "O 100%; stretches Ru–O antisymmetrically"}, {"frequency_cm-1": 402, "symmetry": "E1g", "allowed_in": "Raman", "gruneisen_parameter": 1.07, "slope_cm-1_per_GPa": 3.2, "kinetic_energy_and_motion": "O 100%; stretches Ru–O antisymmetrically"}, {"frequency_cm-1": 463, "symmetry": "A2u", "allowed_in": "infrared", "gruneisen_parameter": 1.06, "slope_cm-1_per_GPa": 3.7, "kinetic_energy_and_motion": "O 84%; stretches Ru–O"}, {"frequency_cm-1": 502, "symmetry": "B1g", "allowed_in": "neither Raman nor infrared", "gruneisen_parameter": 1.07, "slope_cm-1_per_GPa": 4.0, "kinetic_energy_and_motion": "O 85%; stretches Ru–O"}, {"frequency_cm-1": 525, "symmetry": "E1u", "allowed_in": "infrared", "gruneisen_parameter": 0.75, "slope_cm-1_per_GPa": 2.9, "kinetic_energy_and_motion": "O 82%, Ru 18%; stretches Ru–O"}, {"frequency_cm-1": 526, "symmetry": "E2g", "allowed_in": "Raman", "gruneisen_parameter": 0.73, "slope_cm-1_per_GPa": 2.9, "kinetic_energy_and_motion": "O 84%, Ru 16%; stretches Ru–O"}, {"frequency_cm-1": 581, "symmetry": "E2u", "allowed_in": "neither Raman nor infrared", "gruneisen_parameter": 2.25, "slope_cm-1_per_GPa": 9.7, "kinetic_energy_and_motion": "O 95%; stretches Ru–O antisymmetrically"}, {"frequency_cm-1": 595, "symmetry": "E1g", "allowed_in": "Raman", "gruneisen_parameter": 2.34, "slope_cm-1_per_GPa": 10.4, "kinetic_energy_and_motion": "O 96%; stretches Ru–O antisymmetrically"}, {"frequency_cm-1": 599, "symmetry": "B2u", "allowed_in": "neither Raman nor infrared", "gruneisen_parameter": 0.74, "slope_cm-1_per_GPa": 3.3, "kinetic_energy_and_motion": "O 91%; stretches Ru–O symmetrically"}, {"frequency_cm-1": 601, "symmetry": "E1u", "allowed_in": "infrared", "gruneisen_parameter": 2.04, "slope_cm-1_per_GPa": 9.1, "kinetic_energy_and_motion": "O 96%; stretches Ru–O antisymmetrically"}, {"frequency_cm-1": 601, "symmetry": "A1g", "allowed_in": "Raman", "gruneisen_parameter": 0.68, "slope_cm-1_per_GPa": 3.0, "kinetic_energy_and_motion": "O 94%; stretches Ru–O symmetrically"}, {"frequency_cm-1": 613, "symmetry": "E2g", "allowed_in": "Raman", "gruneisen_parameter": 2.14, "slope_cm-1_per_GPa": 9.8, "kinetic_energy_and_motion": "O 96%; stretches Ru–O antisymmetrically"}, {"frequency_cm-1": 626, "symmetry": "A2u", "allowed_in": "infrared", "gruneisen_parameter": 1.98, "slope_cm-1_per_GPa": 9.2, "kinetic_energy_and_motion": "O 99%; stretches Ru–O symmetrically"}, {"frequency_cm-1": 716, "symmetry": "B2u", "allowed_in": "neither Raman nor infrared", "gruneisen_parameter": 1.31, "slope_cm-1_per_GPa": 7.0, "kinetic_energy_and_motion": "O 94%; stretches Ru–O symmetrically"}, {"frequency_cm-1": 779, "symmetry": "B1g", "allowed_in": "neither Raman nor infrared", "gruneisen_parameter": 1.39, "slope_cm-1_per_GPa": 8.1, "kinetic_energy_and_motion": "O 95%; stretches Ru–O symmetrically"}, {"frequency_cm-1": 785, "symmetry": "A1g", "allowed_in": "Raman", "gruneisen_parameter": 1.37, "slope_cm-1_per_GPa": 8.0, "kinetic_energy_and_motion": "O 95%; stretches Ru–O symmetrically"}], "bulk_modulus_GPa": 134, "percent_change_of_axes_for_1_percent_of_volume": {"a": 0.35, "c": 0.29}}, "ground_state": {"method": "r²SCAN", "program": "dft", "energy_above_hull_meV_per_atom": 0, "magnetic_order": "antiferromagnetic"}, "notes_on_the_results": {"notes": ["Those differ slightly, which adds to the error of any difference between the runs, and can by itself fail a check.", "A separate calculation of its harmonic spectrum, by frozen waves, found no imaginary mode at its own wavevectors.", "The remaining notes are on the crystal's structure and ground state.", "Without a U, the gap in r²SCAN of a compound with moments on an open d shell can be several times too narrow.", "The ground state leaves out spin–orbit coupling, which is strong on Ru, and can change or remove the moments, and with them the order and any gap."]}, "run_times": {"this_property": ["r²SCAN relaxation in a fixed cell, 5 runs (30 atoms, 147 k-points, spin-polarised): from 41 s (1 step) to 74 s (5 steps) on 16 vCPUs (AMD EPYC), summing to 5.0 min.", "r²SCAN finite-difference Γ-point phonons with their ground state (30 atoms, 147 k-points, spin-polarised): 51 min on 16 vCPUs (Intel Xeon).", "r²SCAN finite-difference Γ-point phonons with their ground state (30 atoms, 500 k-points, spin-polarised): 73 min on 32 vCPUs (Intel Xeon).", "r²SCAN finite-difference Γ-point phonons with their ground state, 2 runs (30 atoms, 500 k-points, spin-polarised): 3.0 to 3.9 h each on 16 vCPUs (Intel Xeon).", "Together these used 164 vCPU-hours."]}}